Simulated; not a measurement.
{"material": "amorphous SiO₂/largely crystalline HfO₂ with an oxide layer of 50% Ce and 50% Nb", "family": "dipole layers between amorphous silica and largely crystalline hafnia", "design": {"dopant": "Nb", "codopant": "Ce", "share": 50}, "added_cations_1e14_per_cm2": {"Ce": 3.63, "Nb": 3.63}, "method": "Learned potentials made this structure. NEP89 quenched the two films, and PET-MAD relaxed them, and then, with every mass set to 25 u, melted the middle of the stack at 5000 K, held it at 3200 K for 4.5 ps, cooled it to 1400 K in 9 ps and then to 100 K, and relaxed it. r²SCAN at 500 eV (PAW, Γ point, dipole correction) then relaxed it for up to 12 steps, towards 0.12 eV/Å. Atoms tagged 0 stayed where the potentials put them, and those tagged 2 moved as one body. The undoped stacks' and crystalline oxides' values were calculated beforehand in the DFT code, with the same PAW files. A threshold shift is the vacuum step of a blank, which is the same stack with a layer of HfO₂, less this stack's.", "check_against_measurements": "This method missed its check: for six elements, differences between mean shifts were 0.32 V off, where 0.25 was allowed and predicting no change gives 0.44. That supports a large change's direction, and not its size. The other quantities are unchecked. No measured shift was compared for Ce. No measured shift was compared for Nb.", "limits": "There is no silicon channel, gate metal or fixed charge, and the layer was put at the interface by hand. The potentials have no explicit long-range electrostatics. PET-MAD's energies favour large dipoles more than r²SCAN's do, so it probably exaggerates differences between layers. The slab's free faces can set its gap. The melt's height is fixed by an assumed volume for each oxide, which the added thickness mostly repeats.", "note": "This is one small glass. Its step scatters from glass to glass by 0.6 to 1.2 V, depending on the layer, so only the mean of many is a prediction. A state's shares are as the DFT code divides it among the atoms, and another division would give other shares.", "zero_of_the_shifts": "The blank only adds HfO₂ to HfO₂, which should shift nothing, yet its vacuum step lies 0.26 ± 0.05 V from that of the stack with no layer, for an unknown cause. So the zero of these shifts is unsure by about that much, and those from the blank were mostly more negative than the measured ones.", "threshold_shift_of_all_cells_V": {"mean": -0.477, "standard_error": 0.052, "cells": 123, "mean_from_the_stack_with_no_layer": -0.204}, "r2SCAN": {"vacuum_step_hafnia_less_silica_eV": -1.383, "slab_gap_eV": 1.616, "highest_filled_state_shares": {"O": 0.94, "Si": 0.0, "Hf": 0.04, "Nb": 0.0, "Ce": 0.02}, "lowest_empty_state_shares": {"O": 0.03, "Si": 0.0, "Hf": 0.0, "Nb": 0.0, "Ce": 0.96}, "threshold_shift_V": -0.394, "largest_force_left_eV_per_angstrom": 0.099, "dopants": {"Ce": {"effective_coordination_number": 6.16, "oxygen_bond_angstrom": 2.303, "share_of_its_oxygens_on_Si": 0.16, "share_of_its_oxygens_on_Hf": 0.72}, "Nb": {"effective_coordination_number": 4.6, "oxygen_bond_angstrom": 1.913, "share_of_its_oxygens_on_Si": 0.35, "share_of_its_oxygens_on_Hf": 0.45}}, "Si_O_Si_bridges": 43, "oxygens_on_one_Si": 10, "O_O_bonds": 0}, "structure_from_the_learned_potentials": {"cell_angstrom": [10.5, 10.5, 30.0], "elements": "O O Si O Si Si Si O O O O Si O O O O O O O Si O Si O Si O Si Si O O Si O Si O O O O O Si O O Si O Si Si O O Si O O O O Si Si O O O Si O Si O O O O O O O O Si O Si Si O O O O O Hf O O Hf Hf Hf O O Hf O O O O O Hf O O Hf Hf Hf Hf O O O O O Hf O Hf O O O Hf O O O O O O O Hf Hf Hf Hf Hf O Hf Hf O O O O O O Hf O O Hf O O O Hf O O Hf O O O O O O O O Nb O O O O O Nb O Nb Ce Ce O O O Nb Ce O O O O Ce", "tags": "10101110010010010110101010010010010000111011101000000100111001110110001011212111111121122221121212111121122121122222111111212111111121111221111111111111111111111111111111", "positions_angstrom": [[3.632, 1.298, 9.921], [4.858, 1.587, 7.567], [5.082, 7.025, 9.383], [4.294, 5.002, 6.645], [1.009, 3.878, 11.943], [5.443, 4.994, 11.228], [7.438, 6.944, 12.801], [9.667, 4.363, 6.05], [8.791, 8.791, 8.193], [2.245, 2.916, 11.466], [9.619, 6.216, 7.713], [8.195, 3.984, 6.67], [4.494, 8.89, 11.99], [8.882, 0.385, 5.098], [7.023, 5.058, 6.314], [8.703, 5.003, 10.43], [2.601, 3.229, 5.834], [1.108, 0.755, 10.436], [7.899, 2.344, 10.582], [2.325, 1.642, 5.934], [9.107, 9.594, 15.735], [7.65, 1.052, 5.944], [0.359, 1.04, 12.935], [9.894, 7.629, 8.449], [5.925, 8.301, 9.93], [5.708, 5.776, 6.902], [1.197, 8.036, 6.174], [6.229, 4.084, 10.132], [0.794, 8.129, 7.771], [0.125, 5.529, 6.619], [9.023, 6.645, 12.45], [8.999, 10.402, 8.199], [2.305, 1.253, 7.538], [2.905, 0.521, 12.384], [0.942, 1.291, 5.192], [7.701, 0.554, 7.496], [5.988, 5.991, 8.49], [3.509, 1.893, 8.444], [7.076, 8.434, 12.283], [3.486, 7.324, 14.035], [9.71, 6.089, 11.065], [0.524, 9.231, 5.321], [5.943, 9.131, 11.343], [2.479, 1.32, 11.057], [5.765, 1.26, 19.64], [8.339, 3.732, 8.267], [6.572, 5.459, 15.234], [3.242, 3.494, 8.454], [4.696, 9.592, 7.01], [5.389, 7.23, 6.24], [7.774, 2.646, 5.891], [4.857, 0.524, 6.309], [4.173, 8.086, 6.918], [8.213, 7.026, 17.999], [3.883, 7.493, 8.412], [3.593, 0.827, 5.325], [7.8, 3.811, 9.814], [8.408, 0.723, 12.412], [5.191, 3.272, 13.471], [1.544, 5.079, 7.279], [6.196, 0.616, 5.411], [6.448, 2.475, 12.798], [4.47, 6.094, 10.552], [9.982, 7.304, 10.038], [0.556, 6.672, 5.553], [9.202, 0.302, 9.732], [0.681, 5.437, 11.474], [10.387, 0.167, 5.678], [2.803, 8.039, 6.057], [2.924, 4.26, 7.049], [7.119, 1.435, 11.768], [10.269, 0.291, 7.289], [5.187, 2.786, 21.658], [8.665, 1.0, 22.045], [6.237, 4.517, 23.078], [7.585, 9.858, 20.342], [1.963, 6.263, 24.055], [5.152, 6.284, 21.675], [3.411, 10.239, 14.845], [1.879, 6.108, 20.314], [1.206, 6.49, 17.23], [1.2, 1.908, 17.438], [7.998, 1.607, 18.007], [8.579, 8.059, 22.08], [9.648, 1.014, 23.833], [7.944, 2.828, 20.435], [2.768, 2.71, 22.247], [6.236, 1.016, 23.085], [8.434, 2.764, 24.179], [3.292, 8.015, 24.016], [7.125, 6.269, 22.46], [10.472, 9.981, 20.507], [10.333, 2.908, 16.43], [1.963, 9.76, 24.058], [4.13, 8.001, 22.157], [7.126, 2.765, 22.46], [1.925, 2.885, 20.361], [8.432, 6.258, 24.175], [5.134, 9.71, 21.376], [7.623, 6.138, 20.367], [0.187, 2.076, 19.408], [5.895, 5.929, 16.658], [9.65, 4.515, 23.82], [4.256, 2.211, 14.188], [4.555, 0.988, 16.113], [3.288, 1.012, 24.006], [0.211, 2.756, 23.116], [7.042, 6.757, 14.359], [7.126, 9.766, 22.463], [8.646, 4.584, 22.087], [10.422, 5.886, 15.673], [8.431, 9.76, 24.186], [0.21, 6.262, 23.119], [0.21, 9.76, 23.128], [6.235, 8.016, 23.087], [0.923, 4.51, 24.892], [4.272, 4.527, 22.228], [4.165, 1.016, 22.138], [6.534, 2.852, 18.78], [9.261, 4.774, 20.066], [9.343, 4.524, 16.694], [6.49, 0.658, 15.619], [9.648, 8.015, 23.828], [5.621, 9.837, 19.196], [3.29, 4.516, 24.004], [2.821, 8.021, 20.378], [2.715, 6.018, 18.464], [5.508, 4.648, 18.961], [1.363, 8.011, 15.843], [3.185, 4.511, 20.506], [0.378, 9.482, 16.773], [2.736, 9.766, 22.214], [0.922, 1.015, 24.902], [9.037, 0.971, 19.89], [2.518, 5.447, 15.932], [1.484, 8.464, 13.025], [0.646, 4.353, 20.791], [1.962, 2.761, 24.053], [0.921, 8.009, 24.9], [4.414, 10.333, 17.71], [1.851, 9.769, 20.001], [10.335, 6.616, 20.443], [1.253, 4.026, 13.533], [2.699, 6.308, 22.21], [8.054, 4.372, 18.353], [5.46, 4.484, 14.542], [0.878, 0.632, 15.775], [4.554, 4.086, 12.207], [6.918, 9.389, 17.708], [9.919, 1.224, 11.301], [0.012, 5.2, 18.292], [10.216, 3.095, 11.336], [0.701, 8.103, 18.428], [7.829, 4.513, 15.453], [2.829, 2.259, 16.229], [6.585, 6.289, 18.557], [6.188, 0.237, 11.183], [3.182, 9.057, 13.367], [1.523, 6.44, 14.114], [3.874, 4.403, 17.228], [2.878, 0.984, 20.4], [2.423, 3.178, 18.459], [9.422, 10.149, 18.213], [7.886, 0.057, 16.732], [1.911, 1.737, 14.175], [6.576, 5.82, 12.026], [1.621, 0.025, 18.134], [5.595, 7.682, 19.19], [5.311, 2.679, 17.134], [9.144, 8.194, 19.723]]}, "structure_after_r2SCAN": {"cell_angstrom": [10.5, 10.5, 30.0], "elements": "O O Si O Si Si Si O O O O Si O O O O O O O Si O Si O Si O Si Si O O Si O Si O O O O O Si O O Si O Si Si O O Si O O O O Si Si O O O Si O Si O O O O O O O O Si O Si Si O O O O O Hf O O Hf Hf Hf O O Hf O O O O O Hf O O Hf Hf Hf Hf O O O O O Hf O Hf O O O Hf O O O O O O O Hf Hf Hf Hf Hf O Hf Hf O O O O O O Hf O O Hf O O O Hf O O Hf O O O O O O O O Nb O O O O O Nb O Nb Ce Ce O O O Nb Ce O O O O Ce", "tags": "10101110010010010110101010010010010000111011101000000100111001110110001011212111111121122221121212111121122121122222111111212111111121111221111111111111111111111111111111", "positions_angstrom": [[3.663, 1.278, 9.914], [4.858, 1.587, 7.567], [5.086, 7.016, 9.385], [4.294, 5.002, 6.645], [1.08, 3.835, 11.951], [5.495, 4.994, 11.249], [7.525, 6.913, 12.806], [9.667, 4.363, 6.05], [8.791, 8.791, 8.193], [2.32, 2.889, 11.457], [9.619, 6.216, 7.713], [8.195, 3.984, 6.67], [4.585, 8.877, 11.988], [8.882, 0.385, 5.098], [7.023, 5.058, 6.314], [8.776, 4.962, 10.434], [2.601, 3.229, 5.834], [1.188, 0.68, 10.502], [7.947, 2.333, 10.575], [2.325, 1.642, 5.934], [9.338, 9.473, 15.795], [7.65, 1.052, 5.944], [0.466, 1.077, 12.984], [9.894, 7.629, 8.449], [5.968, 8.268, 9.923], [5.708, 5.776, 6.902], [1.197, 8.036, 6.174], [6.272, 4.09, 10.146], [0.794, 8.129, 7.771], [0.125, 5.529, 6.619], [9.1, 6.608, 12.443], [8.999, 10.402, 8.199], [2.305, 1.253, 7.538], [3.004, 0.506, 12.438], [0.942, 1.291, 5.192], [7.701, 0.554, 7.496], [5.988, 5.991, 8.49], [3.509, 1.893, 8.444], [7.156, 8.402, 12.286], [3.655, 7.262, 14.029], [9.78, 6.054, 11.059], [0.524, 9.231, 5.321], [6.033, 9.096, 11.329], [2.559, 1.283, 11.099], [6.019, 1.154, 19.709], [8.339, 3.732, 8.267], [6.773, 5.39, 15.263], [3.242, 3.494, 8.454], [4.696, 9.592, 7.01], [5.389, 7.23, 6.24], [7.774, 2.646, 5.891], [4.857, 0.524, 6.309], [4.173, 8.086, 6.918], [8.451, 6.91, 18.01], [3.883, 7.493, 8.412], [3.593, 0.827, 5.325], [7.837, 3.8, 9.819], [8.491, 0.684, 12.408], [5.316, 3.24, 13.493], [1.544, 5.079, 7.279], [6.196, 0.616, 5.411], [6.542, 2.423, 12.797], [4.502, 6.082, 10.574], [10.023, 7.282, 10.035], [0.556, 6.672, 5.553], [9.256, 0.315, 9.723], [0.748, 5.392, 11.471], [10.387, 0.167, 5.678], [2.803, 8.039, 6.057], [2.924, 4.26, 7.049], [7.207, 1.4, 11.748], [10.269, 0.291, 7.289], [5.495, 2.709, 21.711], [8.968, 0.923, 22.096], [6.54, 4.435, 23.134], [7.868, 9.776, 20.399], [2.265, 6.181, 24.111], [5.457, 6.202, 21.739], [3.64, 10.15, 14.878], [2.152, 6.02, 20.402], [1.401, 6.341, 17.282], [1.444, 1.77, 17.528], [8.238, 1.549, 18.045], [8.873, 7.97, 22.133], [9.95, 0.932, 23.889], [8.206, 2.747, 20.484], [3.079, 2.627, 22.309], [6.538, 0.934, 23.142], [8.736, 2.682, 24.236], [3.595, 7.933, 24.073], [7.428, 6.187, 22.516], [10.722, 9.85, 20.537], [10.582, 2.761, 16.481], [2.265, 9.678, 24.115], [4.433, 7.918, 22.222], [7.429, 2.684, 22.517], [2.208, 2.806, 20.431], [8.734, 6.177, 24.232], [5.43, 9.624, 21.443], [7.906, 6.036, 20.413], [0.46, 1.97, 19.498], [6.106, 5.835, 16.702], [9.952, 4.433, 23.876], [4.383, 2.195, 14.238], [4.777, 0.892, 16.14], [3.591, 0.931, 24.062], [0.514, 2.675, 23.173], [7.184, 6.698, 14.374], [7.428, 9.685, 22.52], [8.948, 4.495, 22.145], [10.642, 5.716, 15.716], [8.734, 9.679, 24.242], [0.513, 6.18, 23.176], [0.512, 9.678, 23.184], [6.538, 7.934, 23.143], [1.225, 4.428, 24.949], [4.571, 4.445, 22.287], [4.471, 0.94, 22.197], [6.759, 2.748, 18.836], [9.522, 4.662, 20.113], [9.548, 4.362, 16.731], [6.714, 0.559, 15.675], [9.95, 7.933, 23.885], [5.876, 9.742, 19.237], [3.593, 4.434, 24.061], [3.085, 7.945, 20.406], [2.907, 5.897, 18.519], [5.727, 4.544, 18.991], [1.555, 7.865, 15.873], [3.458, 4.425, 20.575], [0.606, 9.36, 16.826], [3.031, 9.676, 22.272], [1.225, 0.933, 24.958], [9.297, 0.882, 19.929], [2.733, 5.327, 15.966], [1.613, 8.403, 13.096], [0.914, 4.268, 20.836], [2.264, 2.68, 24.109], [1.224, 7.927, 24.956], [4.68, 10.254, 17.747], [2.128, 9.702, 20.102], [10.606, 6.519, 20.467], [1.347, 3.98, 13.536], [3.008, 6.239, 22.271], [8.257, 4.283, 18.398], [5.658, 4.416, 14.58], [1.13, 0.506, 15.837], [4.642, 4.079, 12.263], [7.202, 9.323, 17.789], [10.005, 1.179, 11.322], [0.204, 5.048, 18.313], [10.283, 3.048, 11.369], [0.846, 7.954, 18.414], [8.046, 4.458, 15.472], [3.041, 2.144, 16.298], [6.848, 6.166, 18.595], [6.292, 0.196, 11.154], [3.326, 9.002, 13.4], [1.68, 6.372, 14.155], [4.102, 4.296, 17.264], [3.161, 0.9, 20.462], [2.666, 3.071, 18.519], [9.691, 10.119, 18.238], [8.135, -0.015, 16.767], [2.031, 1.718, 14.239], [6.636, 5.813, 12.035], [1.876, -0.119, 18.208], [5.912, 7.581, 19.266], [5.534, 2.575, 17.192], [9.383, 8.097, 19.759]]}, "run_times": ["melt and quench of 2 cells with the learned potential PET-MAD, 64 runs (170 atoms): 2,594 to 6,460 s each on 4 vCPUs (AMD EPYC, Intel Xeon).", "r²SCAN relaxation, 128 runs (170 atoms): 470 to 13,228 s each on 16 vCPUs (AMD EPYC, Intel Xeon).", "HSE06 single point, 4 runs (170 atoms): 803 to 1,091 s each on 16 vCPUs (AMD EPYC)."]}